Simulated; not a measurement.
{"formula": "Rb2AmCl5", "space_group": "Pnma", "property": "Bader charges", "method": {"name": "r²SCAN+rVV10, with Bader's analysis of the density", "program": "our DFT code", "known_error": "In our tests on over 100 crystals, our DFT code's and VASP's mean charges of an element differed by 0.01 e in the median, and by about 0.3 e at most, in perchlorates, where our DFT code's match a calculation with all the electrons."}, "notes": ["A Bader charge is not an oxidation state: in a salt it's usually smaller, and in an alloy it also counts how the atoms share the space.", "Our own script averages the atoms' charges, and gives any maximum of the density on a bond between two like atoms of a non-metal or metalloid to those atoms.", "The values leave out spin–orbit coupling.", "The remaining notes are on the crystal's structure and ground state.", "Nearly all the compounds of Am from which the hull is built are copies of like elements' compounds, so a missing competing phase is likelier than usual.", "A partly filled 5f shell has several states in r²SCAN, and a calculation can end in one that is up to 0.1 eV per atom above the lowest, with another gap and another ranking of the magnetic orders. In our tests against measurement, r²SCAN bound trivalent americium too weakly, by about 0.8 eV for each Am atom, and tetravalent by 0.4. So it can make americium divalent where it really isn't.", "The ground state's moments on americium are the spins alone, without the orbital moments that spin–orbit coupling brings. In trivalent americium, the usual kind, the orbital moment cancels the spin, so americium may really have no moment.", "r²SCAN puts the filled 5f levels of americium too high and the empty ones too low, so the real gap may be much wider than r²SCAN's, as it was by 1.5 to 2 eV in our tests of three dioxides.", "With spin–orbit coupling a gap in r²SCAN+rVV10 is usually too narrow, so it needn't be nearer the real one than the gap without.", "r²SCAN+rVV10 can choose the wrong magnetic order, or give one to a crystal that really has none."], "caution": "The crystal's structure or ground state is in some doubt; see the notes after the results.", "structure": {"cell": {"a": 12.929, "b": 8.905, "c": 8.026}, "sites": [["Rb", "8d", 0.1692, 0.008, 0.0628], ["Am", "4c", 0.0033, 0.25, 0.5668], ["Cl", "4c", 0.0082, 0.25, 0.9131], ["Cl", "4c", 0.1815, 0.25, 0.3859], ["Cl", "4c", 0.2991, 0.25, 0.8471], ["Cl", "8d", 0.074, 0.5406, 0.666]], "relaxed_in": "r²SCAN+rVV10", "starting_structure": "a guess, made by putting other elements into another crystal's structure, with its cell estimated from like compounds, by learned potentials and a fit to DFT's volumes"}, "values": {"mean_charges_e": {"Rb": 0.86, "Am": 2.03, "Cl": -0.75}, "mean_basin_volumes_Å3": {"Rb": 26.3, "Am": 19.6, "Cl": 31.8}}, "ground_state": {"method": "r²SCAN+rVV10", "program": "our DFT code", "energy_above_hull_meV_per_atom": 0, "magnetic_order": "ferromagnetic", "kind_of_order_is_decided_in_this_method": false}, "notes_on_the_results": {"notes": ["The remaining notes are on the crystal's structure and ground state.", "The magnetic order is undecided, since the lowest states are too close to rank with confidence.", "The ground state's band edges weren't searched for again with spin–orbit coupling, so its gap with that may be too wide."]}, "run_times": {"this_property": ["Our DFT code, r²SCAN+rVV10 single point with Bader charges (32 atoms, 64 k-points, spin-polarised): 4.9 min on 16 vCPUs (Intel Xeon)."]}}